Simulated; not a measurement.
{"formula": "InTeCl", "space_group": "P2_1/c", "property": "orbital make-up of the electronic states", "method": {"name": "r²SCAN+rVV10, with Löwdin's projections of the states", "program": "our DFT code", "known_error": "In our tests on 61 crystals, our DFT code and VASP agreed within 0.05 eV on a centre and 1 point on a share nine times in ten, but another choice of orbitals often changes a share by 10 to 60% of itself, and typically moves a centre by 0.1 eV, or by 0.3 for an early metal's d and 0.7 for a metal's p."}, "notes": ["Our DFT code projects the states on free atoms' orbitals, made orthogonal by Löwdin's method, and our own script averages over energy, so counts and shares are approximate.", "A shell's centre is the mean energy of the middle 80% of its filled states, over all its element's atoms, and its marks are the means around their 10% and 90% points. Its count includes its share of the bonds, so a formally empty shell has one too.", "Energies are from the valence-band top, and states are counted down to −17 eV. A shell may have gaps between its marks, so its centre is a mean and needn't be a level. Weight in a distant band can pull a mark far out, and the centre too.", "The shares of the highest filled and the lowest empty state are means over any states that are degenerate with them. Those within 0.3 eV can differ, since a flatter band nearby can outweigh that state.", "The rest of the states lies in shells that aren't named, such as most elements' outer s, or in no orbital, as between the atoms.", "These states are calculated without spin–orbit coupling, which would split In 5p and Te 5p.", "The remaining notes are on the crystal's structure and ground state.", "The gap in r²SCAN+rVV10 is typically 20 to 30% too narrow, by our tests.", "With spin–orbit coupling a gap in r²SCAN+rVV10 is usually too narrow, so it needn't be nearer the real one than the gap without."], "caution": "The crystal's structure or ground state is in some doubt; see the notes after the results.", "values": {"filled_shells": {"In 5s": {"electrons_per_atom": 1.1, "centre_eV": -5.42, "lower_mark_eV": -11.2, "upper_mark_eV": -2.5}, "In 5p": {"electrons_per_atom": 1.6, "centre_eV": null, "lower_mark_eV": null, "upper_mark_eV": -1.0}, "Te 5s": {"electrons_per_atom": 1.7, "centre_eV": -10.25, "lower_mark_eV": -11.2, "upper_mark_eV": -5.9}, "Te 5p": {"electrons_per_atom": 4.2, "centre_eV": -1.77, "lower_mark_eV": -4.5, "upper_mark_eV": -0.5}, "Cl 3p": {"electrons_per_atom": 5.5, "centre_eV": -2.45, "lower_mark_eV": -4.4, "upper_mark_eV": -1.2}}, "shares_within_0.3_eV_of_the_valence_band_top_percent": {"Te 5p": 82, "Cl 3p": 10, "In 5p": 6, "Te 5s": 1, "the rest": 2}, "shares_within_0.3_eV_of_the_conduction_band_bottom_percent": {"In 5s": 40, "Te 5p": 38, "In 5p": 9, "Cl 3p": 6, "Te 5s": 2, "the rest": 5}, "shares_of_the_highest_filled_state_percent": {"Te 5p": 83, "Cl 3p": 11, "In 5p": 4, "Te 5s": 1, "the rest": 2}, "shares_of_the_lowest_empty_state_percent": {"In 5s": 47, "Te 5p": 34, "Te 5s": 9, "Cl 3p": 4, "In 5p": 2, "the rest": 4}}, "structure": {"cell": {"a": 7.413, "b": 14.213, "c": 7.059, "beta": 93.99}, "sites": [["In", "4e", 0.1777, 0.1889, 0.3678], ["In", "4e", 0.2066, 0.0246, 0.8727], ["Te", "4e", 0.1599, -0.0017, 0.2658], ["Te", "4e", 0.3988, 0.1725, 0.7264], ["Cl", "4e", 0.0662, 0.7341, 0.475], ["Cl", "4e", 0.3896, 0.6025, 0.2665]], "relaxed_in": "r²SCAN+rVV10", "starting_structure": "a calculated one from the Materials Project"}, "ground_state": {"method": "r²SCAN+rVV10", "program": "our DFT code", "energy_above_hull_meV_per_atom": 1, "magnetic_order": "none"}, "notes_on_the_results": {"notes": ["Part of In 5p lies far down, among the s bands, which pull its lower mark down to −12.8 eV, and can pull its centre too, which comes out at −4.69 eV, so neither is given as a value.", "The remaining notes are on the crystal's structure and ground state.", "The ground state's band edges weren't searched for again with spin–orbit coupling, so its gap with that may be too wide."]}, "run_times": {"this_property": ["Our DFT code, r²SCAN+rVV10 single point with density of states (24 atoms, 48 k-points, 256-point k-mesh for the density of states): 2.0 min on 16 vCPUs (AMD EPYC)."]}}